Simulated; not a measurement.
{"formula": "Sr8Bi2Sb3", "space_group": "Cmmm", "property": "electric field gradients and quadrupole couplings", "method": {"name": "r²SCAN+rVV10", "program": "dft", "known_error": "In our tests on 74 crystals, none a known magnet or with a U, 83 quadrupole couplings lay typically 10% from the measured ones, but small ones can be far off, and in four salts with nearly degenerate d orbitals Fe's Mössbauer splittings were mostly 1.6 to 3 times too large."}, "notes": ["The gradients are for atoms at rest. Vzz is the tensor's principal value of largest size. A coupling is the size of eQVzz/h, for the isotope's tabulated quadrupole moment Q (Stone, IAEA, INDC(NDS)-0833, 2021, and for Bi arXiv:2503.19488). A site's number counts its element's sites in the structure's order. The gradients are calculated with harder PAW data than usual, which can change the gradients at elements other than Bi by about a tenth.", "Spin–orbit coupling is left out, which can move the gradients at and beside Bi and Sb. In our tests it moved some heavy elements' by next to nothing, and Bi's in Bi₂Se₃ by over half.", "The gradients are those of the magnetic state, whose order, uneven filling of the orbitals or slight distortion can give a site a gradient or an asymmetry that the structure's symmetry forbids. Where it makes a site's atoms differ, the largest is given. An NQR line leaves out the hyperfine field of that order, which would split it."], "caution": "Some of these results are doubtful; see the notes after them.", "values": {"sites": {"Sr1": {"Vzz_1e21_V_per_m2": 0.72, "asymmetry": 0.1, "isotope": "87Sr", "quadrupole_coupling_size_MHz": 5.28, "highest_NQR_line_MHz": 0.88}, "Sr2": {"Vzz_1e21_V_per_m2": -4.54, "asymmetry": 0.84, "isotope": "87Sr", "quadrupole_coupling_size_MHz": 33.5, "highest_NQR_line_MHz": 5.25}, "Sr3": {"Vzz_1e21_V_per_m2": -3.94, "asymmetry": 0.03, "isotope": "87Sr", "quadrupole_coupling_size_MHz": 29.1, "highest_NQR_line_MHz": 4.85}, "Bi": {"Vzz_1e21_V_per_m2": -13.7, "asymmetry": 0.57, "Vzz_axis": "along b", "isotope": "209Bi", "quadrupole_coupling_size_MHz": 140, "highest_NQR_line_MHz": 22.7}, "Sb1": {"Vzz_1e21_V_per_m2": 1.22, "asymmetry": 0.22, "isotope": "121Sb", "quadrupole_coupling_size_MHz": 16.0, "highest_NQR_line_MHz": 4.75}, "Sb2": {"Vzz_1e21_V_per_m2": 6.0, "asymmetry": 0.75, "isotope": "121Sb", "quadrupole_coupling_size_MHz": 78.7, "highest_NQR_line_MHz": 21.7}}}, "structure": {"cell": {"a": 11.403, "b": 16.057, "c": 5.613}, "sites": [["Sr", "4i", 0, 0.1256, 0], ["Sr", "4i", 0, 0.3855, 0], ["Sr", "8q", 0.2377, 0.3795, 0.5], ["Bi", "4j", 0, 0.238, 0.5], ["Sb", "2c", 0.5, 0, 0.5], ["Sb", "4g", 0.2268, 0, 0]], "relaxed_in": "r²SCAN+rVV10", "starting_structure": "a calculated one from the Alexandria database"}, "ground_state": {"method": "r²SCAN+rVV10", "program": "dft", "energy_above_hull_meV_per_atom": 107, "magnetic_order": "ferromagnetic", "kind_of_order_is_decided_in_this_method": false}, "notes_on_the_results": {"notes": ["By Löwdin's projections, Bi's p orbital along the axis of Vzz holds 1.35 electrons, and the two across it 1.33 each on average. These counts move charge from anions to cations, so they compare only between sites with like neighbours, and to about 0.03 electron. In our tests an imbalance of under 0.2 electron followed the gradient poorly.", "At Sr1, Sr2, Sr3, Sb1 and Sb2, a coarser mesh of k-points may change the gradient by up to a quarter, or by 0.04 × 10²¹ V/m² where it is small.", "Where the asymmetry is near 1, Vzz's sign and axis say little.", "The remaining notes are on the crystal's structure and ground state.", "The magnetic order is undecided, since no order with opposed spins was tried. DFT often gives a metal weak moments that the real one lacks, so this one's may not be real."]}, "run_times": {"this_property": ["r²SCAN+rVV10 single point with electric field gradients, 2 runs (13 atoms, spin-polarised, 800 eV cutoff): 2.5 min (180 k-points) and 4.9 min (384 k-points) on 16 vCPUs (Intel Xeon).", "r²SCAN+rVV10 single point (13 atoms, 180 k-points, spin-polarised): 1.8 min on 16 vCPUs (Intel Xeon).", "Together these used 2.5 vCPU-hours."]}}